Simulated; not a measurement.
{"formula": "Ca2Ir3Al9", "space_group": "Cmcm", "property": "surface energy and work function", "of": {"face": "(0 0 1)", "terminations": ["Ca2Al3, with 2 Al at 1.73 Å beneath it as cut", "2 Al, with Al at 0.25 Å beneath it as cut"]}, "method": {"name": "r²SCAN on a slab", "program": "dft", "known_error": "In our r²SCAN tests, work functions were 0.2 eV too low on average and up to 0.7 (37 faces of 16 crystals), and five elements' mean surface energies within 21% of measurement; compounds' are untested."}, "notes": ["The surface stress is rough: in our test on one face of a metal, it went from 0.8 to 1.9 N/m with the mesh and the thickness.", "The cut breaks 16.3 Ca–Al (3.07 to 3.14 Å), 14.3 Al–Al (2.78 to 3.22 Å), 6.1 Ir–Al (2.59 to 2.60 Å) and 4.1 Ca–Ir (3.42 Å) bonds per nm², for the two new faces together.", "The slab's two sides differ, so its energy and stress are their means, and any pair of numbers is in the order of the terminations.", "The slab is bare and stoichiometric. A learned potential (PET-OMat) chose its cut and starting positions, from which r²SCAN relaxed it, with its middle held. A reconstruction may have been missed, and no other thickness was tried.", "The values leave out spin–orbit coupling."], "values": {"mean_surface_energy_J_per_m2": 1.45, "work_function_eV": [3.39, 4.49], "mean_tensile_surface_stress_averaged_over_directions_N_per_m": 0.3, "outer_atoms_move_out_from_slab_middle_A": [{"Ca": 0.2, "Al": -0.1}, {"Al": -0.01}]}, "structure": {"cell": {"a": 12.945, "b": 7.586, "c": 9.606}, "sites": [["Ca", "8g", 0.161, 0.167, 0.25], ["Ir", "4a", 0, 0, 0], ["Ir", "8e", 0.3285, 0, 0], ["Al", "4c", 0, 0.8692, 0.25], ["Al", "8f", 0, 0.3345, 0.0438], ["Al", "8g", 0.1056, 0.5588, 0.25], ["Al", "16h", 0.1665, 0.1687, 0.5697]], "relaxed_in": "r²SCAN", "starting_structure": "a measured one from the Crystallography Open Database", "slab": {"atoms": 56, "thickness_A": 19.2, "surface_cell": {"a": 7.5, "b": 7.5, "gamma": 119.3}}}, "ground_state": {"method": "r²SCAN", "program": "dft", "energy_above_hull_meV_per_atom": 0, "magnetic_order": "none"}, "run_times": {"this_property": ["The learned potential PET-OMat, first guess at the structure, which DFT may not use (28 atoms): 10 s on 4 vCPUs (Intel Xeon).", "The learned potential PET-OMat, screening and relaxations of candidate slabs, 4 runs: from 1.7 min (at most 112 atoms, 1 face) to 7.6 min (at most 112 atoms, 12 faces) on 16 vCPUs (AMD EPYC), summing to 14 min.", "r²SCAN relaxation in a fixed cell, 3 runs (56 atoms, cell with vacuum): from 35 s (20 k-points, 4 steps) to 64 s (25 k-points, 6 steps) on 16 vCPUs (AMD EPYC), summing to 2.5 min.", "r²SCAN single point (56 atoms, 64 k-points, cell with vacuum): 6 s on one H100 GPU.", "r²SCAN single point, 3 runs: from 18 s (28 atoms, 448 k-points) to 76 s (56 atoms, 48 k-points, cell with vacuum) on 16 vCPUs (AMD EPYC), summing to 2.2 min.", "r²SCAN single point, 2 runs: 2.5 min (56 atoms, 48 k-points, cell with vacuum) and 4.4 min (28 atoms, 528 k-points) on 4 vCPUs.", "Together these used 5.4 vCPU-hours and 6 s of an H100.", "These runs were for 3 cuts of its faces together."]}}